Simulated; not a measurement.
{"material": "Sn(100) on VSi-ended V₃Si(001) (A15 structure)", "family": "metal films on silicides and a germanide", "design": {"metal": "Sn(100)", "substrate": "V3Si(001):VSi"}, "interface": "Sn(100) on VSi-ended V₃Si(001) (A15 structure)", "metal_structure": "β-tin", "model": "A clean film on a clean face, at 0 K. It is strained to a common cell with at least six of its atoms to a layer, and never to a smaller one or a multiple of that, even where the two lattices match, so it usually meets the face at many different sites. The work of adhesion is the work to part them, or twice the metal's surface energy if that is less. The contact angle follows from it by the Young–Dupré equation.", "method": "r²SCAN+rVV10 with PAW at 450 eV, in the DFT code. The learned potential PET-MAD searched for the face's reconstruction and the film's placing, and DFT relaxed the lowest that it found, with the ceramic's lower half held and the film's outer layers rigid. There is no dipole correction. Each material's crystal and surface energy, and an insulator's band edges, were calculated once beforehand, and aren't among this design's timed runs.", "check_against_measurements": {"summary": "No measurement of wetting was found for these crystals, so the values are unchecked. On insulating oxides and halides, the same method's changes were 0.73 J/m² off, against 0.84 for predicting none.", "properties": {}}, "warnings": ["This face's ending names its highest atoms, or an ionic crystal's highest cation, which needn't make up its whole outer plane."], "caution": "Some of these results are doubtful; see the notes after them.", "work_of_adhesion_J_per_m2": 1.19, "work_to_part_J_per_m2": 2.42, "work_to_part_before_sides_relax_J_per_m2": 2.86, "work_to_part_by_PET_MAD_J_per_m2": 2.03, "given_back_as_sides_relax_J_per_m2": {"film": 0.24, "ceramic": 0.19}, "contact_angle_degrees": 0, "metal_surface_energy_J_per_m2": 0.59, "ceramic_surface_energy_mean_of_both_faces_J_per_m2": 2.97, "first_layer_above_highest_ceramic_atom_angstrom": 2.25, "first_layer_to_nearest_ceramic_atom": {"Sn–V": {"least_angstrom": 2.7, "mean_angstrom": 2.81, "film_atoms": 12, "film_atoms_near_the_least": 12, "near_means_within_angstrom": 0.35}, "Sn–Si": {"least_angstrom": 2.88, "mean_angstrom": 3.25, "film_atoms": 12, "film_atoms_near_the_least": 7, "near_means_within_angstrom": 0.35}}, "in_the_top_angstrom_of_a_cell_of_the_bare_face": "1 Si and 3 V", "area_angstrom2": 109.0, "film_principal_strains": [0.0215, -0.0395], "angle_as_laid_between_film_shortest_in_plane_bond_and_face_shortest_repeat_degrees": 0.0, "k_mesh": [4, 2, 1], "crystals": ["V₃Si is indexed in Pm-3n, with a = 4.668 Å, as DFT relaxed it. It started from the Crystallography Open Database's entry 2300555, which PET-MAD relaxed first."], "structure_relaxed_by_PET_MAD": {"cell_angstrom": [[4.668, 4.668, 0.0], [-9.337, 14.005, 0.0], [0.0, 0.0, 30.45]], "elements": ["V", "V", "V", "V", "V", "V", "V", "V", "V", "V", "Si", "Si", "Si", "Si", "Si", "V", "V", "V", "V", "V", "V", "V", "V", "V", "V", "V", "V", "V", "V", "V", "Si", "Si", "Si", "Si", "Si", "V", "V", "V", "V", "V", "V", "V", "V", "V", "V", "V", "V", "V", "V", "V", "Si", "Si", "Si", "Si", "Si", "V", "V", "V", "V", "V", "V", "V", "V", "V", "V", "V", "V", "V", "V", "V", "Si", "Si", "Si", "Si", "Si", "V", "V", "V", "V", "V", "Sn", "Sn", "Sn", "Sn", "Sn", "Sn", "Sn", "Sn", "Sn", "Sn", "Sn", "Sn", "Sn", "Sn", "Sn", "Sn", "Sn", "Sn", "Sn", "Sn", "Sn", "Sn", "Sn", "Sn", "Sn", "Sn", "Sn", "Sn", "Sn", "Sn", "Sn", "Sn", "Sn", "Sn", "Sn", "Sn", "Sn", "Sn", "Sn", "Sn", "Sn", "Sn", "Sn", "Sn", "Sn", "Sn", "Sn", "Sn"], "positions_angstrom": [[-2.444, 5.813, 13.601], [-2.387, 10.497, 13.513], [-2.312, 15.158, 13.55], [-6.895, 15.196, 13.614], [2.479, 5.83, 13.542], [-2.43, 8.146, 13.61], [-2.355, 12.846, 13.532], [-6.943, 12.84, 13.527], [2.451, 3.529, 13.599], [-2.469, 3.511, 13.545], [-4.696, 9.345, 13.431], [-4.642, 13.992, 13.437], [4.786, 4.697, 13.48], [-0.0, 4.667, 13.45], [-0.111, 9.315, 13.48], [-0.035, 11.656, 12.499], [-4.666, 11.671, 12.46], [-4.627, 16.353, 12.506], [0.041, 2.345, 12.552], [-0.031, 6.994, 12.552], [-3.498, 9.324, 11.23], [-3.482, 14.008, 11.221], [-8.127, 14.02, 11.227], [1.193, 4.671, 11.252], [1.152, 9.331, 11.268], [-1.202, 9.32, 11.227], [-5.852, 9.332, 11.217], [-5.833, 14.014, 11.232], [3.522, 4.676, 11.269], [-1.185, 4.666, 11.252], [-2.353, 6.988, 11.298], [-2.341, 11.669, 11.255], [-6.993, 11.67, 11.263], [2.36, 2.347, 11.3], [2.336, 7.004, 11.275], [-4.673, 6.998, 10.121], [-4.666, 11.672, 10.103], [-4.656, 16.346, 10.123], [0.02, 2.339, 10.158], [-0.013, 7.0, 10.158], [-2.334, 5.836, 8.934], [-2.334, 10.504, 8.934], [-7.003, 10.504, 8.934], [-7.003, 15.172, 8.934], [2.334, 5.836, 8.934], [-2.334, 8.17, 8.934], [-2.334, 12.838, 8.934], [-7.003, 12.838, 8.934], [2.334, 3.501, 8.934], [-2.334, 3.501, 8.934], [-4.668, 9.337, 8.934], [-4.668, 14.005, 8.934], [0.0, 0.0, 8.934], [-0.0, 4.668, 8.934], [-0.0, 9.337, 8.934], [-0.0, 11.671, 7.685], [-4.668, 11.671, 7.685], [-4.668, 16.339, 7.685], [-0.0, 2.334, 7.685], [-0.0, 7.002, 7.685], [-3.548, 9.337, 6.643], [-3.548, 14.006, 6.643], [-8.217, 14.006, 6.643], [1.12, 4.669, 6.643], [1.12, 9.337, 6.643], [-1.12, 9.336, 6.643], [-5.788, 9.336, 6.643], [-5.788, 14.005, 6.643], [3.548, 4.668, 6.643], [-1.12, 4.668, 6.643], [-2.334, 7.002, 6.595], [-2.334, 11.671, 6.595], [-7.002, 11.671, 6.595], [2.334, 2.334, 6.595], [2.334, 7.002, 6.595], [-4.668, 7.002, 5.5], [-4.668, 11.671, 5.5], [-4.668, 16.339, 5.5], [0.0, 2.334, 5.5], [0.0, 7.002, 5.5], [-5.782, 18.848, 16.17], [-2.267, 18.292, 16.123], [-3.833, 24.914, 15.632], [-9.641, 25.825, 15.278], [-6.539, 25.57, 16.157], [-7.161, 32.619, 16.176], [-5.522, 21.808, 15.664], [-2.815, 21.126, 16.145], [-8.253, 23.199, 16.163], [-9.345, 30.339, 15.213], [-7.1, 28.401, 16.11], [-13.725, 30.222, 15.287], [-2.933, 21.439, 19.062], [-4.476, 16.001, 19.095], [-6.021, 22.244, 18.966], [-7.608, 28.529, 18.972], [-9.137, 23.07, 19.097], [-10.68, 29.22, 18.948], [-4.81, 19.01, 19.1], [-11.012, 32.219, 18.979], [-3.267, 24.488, 18.976], [-9.47, 26.078, 19.096], [-6.332, 25.298, 19.072], [-7.927, 31.538, 18.952], [-5.42, 19.193, 22.017], [-2.308, 18.415, 22.017], [-3.864, 24.639, 22.017], [-10.088, 26.196, 22.017], [-6.976, 25.418, 22.017], [-8.532, 31.642, 22.017], [-5.42, 22.111, 22.017], [-2.308, 21.333, 22.017], [-8.532, 22.889, 22.017], [-10.088, 29.113, 22.017], [-6.976, 28.335, 22.017], [-13.201, 29.891, 22.017], [-3.086, 21.527, 24.95], [-4.642, 16.081, 24.95], [-6.198, 22.305, 24.95], [-7.754, 28.53, 24.95], [-9.31, 23.083, 24.95], [-10.866, 29.308, 24.95], [-4.642, 18.998, 24.95], [-10.866, 32.226, 24.95], [-3.086, 24.445, 24.95], [-9.31, 26.001, 24.95], [-6.198, 25.223, 24.95], [-7.754, 31.448, 24.95]]}, "structure_relaxed_by_DFT": {"cell_angstrom": [[4.668, 4.668, 0.0], [-9.337, 14.005, 0.0], [0.0, 0.0, 30.45]], "elements": ["V", "V", "V", "V", "V", "V", "V", "V", "V", "V", "Si", "Si", "Si", "Si", "Si", "V", "V", "V", "V", "V", "V", "V", "V", "V", "V", "V", "V", "V", "V", "V", "Si", "Si", "Si", "Si", "Si", "V", "V", "V", "V", "V", "V", "V", "V", "V", "V", "V", "V", "V", "V", "V", "Si", "Si", "Si", "Si", "Si", "V", "V", "V", "V", "V", "V", "V", "V", "V", "V", "V", "V", "V", "V", "V", "Si", "Si", "Si", "Si", "Si", "V", "V", "V", "V", "V", "Sn", "Sn", "Sn", "Sn", "Sn", "Sn", "Sn", "Sn", "Sn", "Sn", "Sn", "Sn", "Sn", "Sn", "Sn", "Sn", "Sn", "Sn", "Sn", "Sn", "Sn", "Sn", "Sn", "Sn", "Sn", "Sn", "Sn", "Sn", "Sn", "Sn", "Sn", "Sn", "Sn", "Sn", "Sn", "Sn", "Sn", "Sn", "Sn", "Sn", "Sn", "Sn", "Sn", "Sn", "Sn", "Sn", "Sn", "Sn"], "positions_angstrom": [[-2.437, 5.787, 13.604], [-2.39, 10.509, 13.546], [-2.313, 15.153, 13.566], [-6.91, 15.2, 13.623], [2.441, 5.854, 13.584], [-2.427, 8.146, 13.625], [-2.357, 12.859, 13.563], [-6.947, 12.835, 13.548], [2.437, 3.553, 13.6], [-2.438, 3.482, 13.591], [-4.687, 9.344, 13.386], [-4.65, 14.001, 13.389], [4.776, 4.712, 13.427], [0.001, 4.669, 13.436], [-0.106, 9.295, 13.428], [-0.023, 11.647, 12.531], [-4.668, 11.673, 12.477], [-4.646, 16.365, 12.532], [0.049, 2.362, 12.551], [-0.049, 6.977, 12.553], [-3.507, 9.328, 11.221], [-3.49, 14.01, 11.212], [-8.136, 14.019, 11.216], [1.178, 4.677, 11.248], [1.143, 9.322, 11.257], [-1.2, 9.324, 11.216], [-5.847, 9.332, 11.211], [-5.83, 14.014, 11.222], [3.527, 4.685, 11.256], [-1.178, 4.662, 11.249], [-2.353, 6.986, 11.291], [-2.338, 11.67, 11.255], [-6.999, 11.672, 11.256], [2.353, 2.352, 11.289], [2.334, 7.004, 11.276], [-4.671, 6.998, 10.117], [-4.668, 11.672, 10.099], [-4.665, 16.345, 10.116], [0.012, 2.339, 10.147], [-0.012, 6.999, 10.148], [-2.334, 5.836, 8.934], [-2.334, 10.504, 8.934], [-7.003, 10.504, 8.934], [-7.003, 15.172, 8.934], [2.334, 5.836, 8.934], [-2.334, 8.17, 8.934], [-2.334, 12.838, 8.934], [-7.003, 12.838, 8.934], [2.334, 3.501, 8.934], [-2.334, 3.501, 8.934], [-4.668, 9.337, 8.934], [-4.668, 14.005, 8.934], [0.0, 0.0, 8.934], [0.0, 4.668, 8.934], [0.0, 9.337, 8.934], [-0.0, 11.671, 7.685], [-4.668, 11.671, 7.685], [-4.668, 16.339, 7.685], [-0.0, 2.334, 7.685], [-0.0, 7.002, 7.685], [-3.548, 9.337, 6.643], [-3.548, 14.006, 6.643], [-8.217, 14.006, 6.643], [1.12, 4.669, 6.643], [1.12, 9.337, 6.643], [-1.12, 9.336, 6.643], [-5.788, 9.336, 6.643], [-5.788, 14.005, 6.643], [3.548, 4.668, 6.643], [-1.12, 4.668, 6.643], [-2.334, 7.002, 6.595], [-2.334, 11.671, 6.595], [-7.002, 11.671, 6.595], [2.334, 2.334, 6.595], [2.334, 7.002, 6.595], [-4.668, 7.002, 5.5], [-4.668, 11.671, 5.5], [-4.668, 16.339, 5.5], [0.0, 2.334, 5.5], [0.0, 7.002, 5.5], [-5.58, 18.934, 16.117], [-2.202, 18.342, 16.115], [-3.783, 24.722, 15.84], [-9.65, 25.829, 15.331], [-6.535, 25.522, 16.103], [-6.997, 32.681, 16.191], [-5.544, 21.987, 15.845], [-2.798, 21.169, 16.098], [-8.421, 23.1, 16.119], [-9.335, 30.344, 15.236], [-7.105, 28.351, 16.115], [-13.688, 30.206, 15.335], [-2.998, 21.479, 18.985], [-4.518, 15.995, 18.902], [-6.103, 22.239, 18.85], [-7.68, 28.506, 18.935], [-9.213, 23.07, 19.038], [-10.747, 29.251, 18.856], [-4.756, 18.984, 19.038], [-10.966, 32.215, 18.936], [-3.205, 24.477, 18.837], [-9.453, 26.053, 18.907], [-6.296, 25.245, 18.993], [-7.882, 31.48, 18.859], [-5.429, 19.179, 21.921], [-2.316, 18.401, 21.921], [-3.873, 24.625, 21.921], [-10.097, 26.181, 21.921], [-6.985, 25.403, 21.921], [-8.541, 31.628, 21.921], [-5.429, 22.096, 21.921], [-2.316, 21.318, 21.921], [-8.541, 22.874, 21.921], [-10.097, 29.099, 21.921], [-6.985, 28.321, 21.921], [-13.21, 29.877, 21.921], [-3.095, 21.513, 24.854], [-4.651, 16.066, 24.854], [-6.207, 22.291, 24.854], [-7.763, 28.516, 24.854], [-9.319, 23.069, 24.854], [-10.875, 29.294, 24.854], [-4.651, 18.984, 24.854], [-10.875, 32.211, 24.854], [-3.095, 24.431, 24.854], [-9.319, 25.987, 24.854], [-6.207, 25.209, 24.854], [-7.763, 31.433, 24.854]]}, "work_of_adhesion_is_capped": "The calculated work to part is larger than the metal's own work of cohesion, so the work of adhesion is the latter. The work to part is the interface's, and a margin of under about 0.1 J/m² doesn't settle which would break first.", "notes_on_the_results": {"warnings": ["The first layer's atoms have moved sideways against one another by 0.7 Å in rms, so that layer has turned or rearranged under the rest of the film, and the results are for that structure. In PET-MAD this placing takes 2.03 J/m² to part, against a median of 2.02 for all 16.", "The first layer has been pulled out of shape. For 1 of its 12 Sn, the nearest atom of the film's other layers is 4.04 Å away, against 3.04 Å as it was laid. Parting the film just behind that layer wasn't calculated.", "Relaxed from where they part, the two sides would give 2.48 J/m². The work to part is less, since a side lies lower when it's relaxed as it was first made."]}, "run_times": ["search of a film's placings with PET-MAD (128 atoms): 127 s on 16 vCPUs (AMD EPYC).", "r²SCAN+rVV10 relaxation of a slab, 5 runs (48 to 128 atoms): 65 to 831 s each on 16 vCPUs (AMD EPYC)."]}